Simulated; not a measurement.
{"material": "amorphous Zr₀.₇Ti₀.₃O₂ on Ge", "family": "amorphous insulators on silicon, germanium and other cubic channels", "design": {"channel": "Ge", "host": "Zr", "guest": "Ti", "share": 0.3, "nitrogen": 0}, "what": "one periodic stack of amorphous Zr₀.₇Ti₀.₃O₂ and Ge(001), with two interfaces", "formula": "Ti12Zr28Ge88O96", "method": "A stack is periodic, with two abrupt interfaces on Ge(001), and has no native oxide, interlayer, hydrogen or fixed charge. The insulator has just enough extra anions to take the electrons of the faces' cut bonds. The insulator was melted and quenched between the faces by the learned potential PET-MAD, with every mass set to 25 u, under restraints that keep the channel whole, its back bonds free of anions, the anions apart and the film unpolarised. Then r²SCAN relaxed it for up to about eight steps at one k-point, with the channel's inner planes held, and lined up the two sides by the potentials at their atoms. The insulator's edges are medians over 6 cells of the glass alone, which PET-MAD quenched and r²SCAN relaxed. They are from PBE0 with 1/ε∞ of exact exchange, in one snapshot of PET-MAD's zero-point and 300 K vibrations. The channel's edges are HSE06's at r²SCAN's lattice, with the valence edge raised as spin–orbit coupling raises r²SCAN's. The code is our DFT code, but for the channel's lattice and spin–orbit shift and the glass's ε∞, which are VASP's.", "check_against_measurements": {"summary": "This method failed its check, against internal photoemission from one group on 12 channels and photoemission from seven groups on silicon. Between channels, a change in the insulator's conduction edge over the channel's valence edge was 0.68 eV off (root mean square), where 0.5 was allowed and predicting no change gives 0.70. A change of insulator was 0.69 eV off for electrons, against 0.64, and 0.87 for holes, against 0.92. Without silica, both were about twice as far off as predicting no change. Against internal photoemission, the conduction edges of insulators other than silica lay 0.5 eV too low on silicon, on average, and 0.5 eV too high on germanium. Barriers for holes were 0.7 eV too high on average, and Al₂O₃'s and HfO₂'s on silicon 0.9 to 2.3 eV too high. Nine of the alloy channels weren't compared, SiGe among them. The channel's gap, which the barrier for electrons subtracts, is unchecked, as are the density, the permittivity and the bonds.", "properties": {}}, "caveats": ["The potential feels no long-range field, and it sets where the ions near the interface end up, and so the interface's dipole. Melting eight pairs again in r²SCAN moved their mean barriers by up to 0.7 eV, and the standard errors leave that out.", "A stack has a gap if r²SCAN gives it over 0.3 eV at its one k-point. The others are averaged in, and the mean is unsound if they are the majority.", "By our own rule, a cell is partly crystallised if its cations' strongest Bragg peak is over half a perfect crystal's. Glassy ones have 0.15 to 0.4 of it, and some lie between.", "The hybrid's gaps of these glasses can miss those of real films by about 2 eV either way. Silica's is 9.9 eV against a measured 8.9 (Afanas'ev and Stesmans, 2000)."], "this_stack": {"electron_barrier_ev": 1.88, "hole_barrier_ev": 2.479, "r2scan_gap_at_one_k_point_ev": 0.804}, "mean_of_all_stacks": {"electron_barrier_ev": 1.775, "hole_barrier_ev": 2.583, "percent_with_a_gap": 100.0}, "partly_crystallised": false, "strongest_bragg_peak_of_the_cations": 0.312, "mean_atom_of_the_channel_faces": {"bonds_to_insulator_anions": 2.0, "bonds_to_insulator_cations": 0.0, "bonds_along_the_face": 0.0, "share_with_under_four_bonds": 0.0}, "largest_force_left_ev_angstrom": 0.239, "quench_ps": 14.1, "structure_from_learned_potential": {"lattice_angstrom": [[11.361, 0.0, 0.0], [0.0, 11.361, 0.0], [0.0, 0.0, 30.287]], "sites_fractional": [["Ge", 0.0134, 0.0282, 0.4714], ["Ge", 0.2264, 0.2287, 0.4646], ["Ge", 0.9937, 0.4787, 0.4731], ["Ge", 0.2747, 0.7729, 0.475], ["Ge", 0.4921, 0.9835, 0.4819], ["Ge", 0.7706, 0.2718, 0.4675], ["Ge", 0.5326, 0.5425, 0.4698], ["Ge", 0.748, 0.7539, 0.4687], ["Ge", 0.1259, 0.3771, 0.4206], ["Ge", 0.3832, 0.119, 0.4275], ["Ge", 0.1268, 0.8791, 0.4279], ["Ge", 0.3803, 0.6371, 0.4238], ["Ge", 0.6275, 0.3846, 0.4242], ["Ge", 0.8764, 0.1297, 0.4213], ["Ge", 0.6234, 0.8859, 0.4249], ["Ge", 0.8858, 0.6267, 0.4262], ["Ge", 0.0009, 0.2527, 0.3743], ["Ge", 0.2537, 0.9998, 0.378], ["Ge", 0.0049, 0.7535, 0.3783], ["Ge", 0.2553, 0.5051, 0.3772], ["Ge", 0.5008, 0.2521, 0.3788], ["Ge", 0.7509, 0.0028, 0.3765], ["Ge", 0.5043, 0.7569, 0.3757], ["Ge", 0.7551, 0.5056, 0.3769], ["Ge", 0.125, 0.125, 0.3282], ["Ge", 0.375, 0.375, 0.3282], ["Ge", 0.125, 0.625, 0.3282], ["Ge", 0.375, 0.875, 0.3282], ["Ge", 0.625, 0.125, 0.3282], ["Ge", 0.875, 0.375, 0.3282], ["Ge", 0.625, 0.625, 0.3282], ["Ge", 0.875, 0.875, 0.3282], ["Ge", 0.0, 0.0, 0.2813], ["Ge", 0.25, 0.25, 0.2813], ["Ge", 0.0, 0.5, 0.2813], ["Ge", 0.25, 0.75, 0.2813], ["Ge", 0.5, 0.0, 0.2813], ["Ge", 0.75, 0.25, 0.2813], ["Ge", 0.5, 0.5, 0.2813], ["Ge", 0.75, 0.75, 0.2813], ["Ge", 0.125, 0.375, 0.2344], ["Ge", 0.375, 0.125, 0.2344], ["Ge", 0.125, 0.875, 0.2344], ["Ge", 0.375, 0.625, 0.2344], ["Ge", 0.625, 0.375, 0.2344], ["Ge", 0.875, 0.125, 0.2344], ["Ge", 0.625, 0.875, 0.2344], ["Ge", 0.875, 0.625, 0.2344], ["Ge", 0.0, 0.25, 0.1876], ["Ge", 0.25, 0.0, 0.1876], ["Ge", 0.0, 0.75, 0.1876], ["Ge", 0.25, 0.5, 0.1876], ["Ge", 0.5, 0.25, 0.1876], ["Ge", 0.75, 0.0, 0.1876], ["Ge", 0.5, 0.75, 0.1876], ["Ge", 0.75, 0.5, 0.1876], ["Ge", 0.125, 0.125, 0.1407], ["Ge", 0.375, 0.375, 0.1407], ["Ge", 0.125, 0.625, 0.1407], ["Ge", 0.375, 0.875, 0.1407], ["Ge", 0.625, 0.125, 0.1407], ["Ge", 0.875, 0.375, 0.1407], ["Ge", 0.625, 0.625, 0.1407], ["Ge", 0.875, 0.875, 0.1407], ["Ge", 0.9965, 0.0056, 0.0954], ["Ge", 0.2457, 0.2564, 0.0905], ["Ge", 0.003, 0.5002, 0.0913], ["Ge", 0.2499, 0.7508, 0.0902], ["Ge", 0.4956, 0.0019, 0.0907], ["Ge", 0.7459, 0.2524, 0.0919], ["Ge", 0.4968, 0.5016, 0.0935], ["Ge", 0.7458, 0.7546, 0.0937], ["Ge", 0.131, 0.3897, 0.0384], ["Ge", 0.3705, 0.1306, 0.0433], ["Ge", 0.1202, 0.8871, 0.0482], ["Ge", 0.3774, 0.6206, 0.0424], ["Ge", 0.6231, 0.3832, 0.0459], ["Ge", 0.8718, 0.125, 0.0465], ["Ge", 0.6174, 0.8716, 0.0438], ["Ge", 0.8759, 0.6317, 0.0489], ["Ge", 0.0012, 0.2472, 0.999], ["Ge", 0.2169, 0.0311, 0.998], ["Ge", 0.983, 0.7739, 0.0032], ["Ge", 0.2868, 0.4872, 0.984], ["Ge", 0.4848, 0.2726, 0.9987], ["Ge", 0.7694, 0.9737, 0.0014], ["Ge", 0.52, 0.7228, 0.9949], ["Ge", 0.7371, 0.5273, 0.002], ["O", 0.0854, 0.6227, 0.7327], ["Zr", 0.359, 0.7786, 0.5764], ["O", 0.1936, 0.0665, 0.7641], ["O", 0.9436, 0.9865, 0.5205], ["O", 0.7424, 0.8359, 0.604], ["O", 0.3793, 0.8785, 0.4977], ["Ti", 0.2581, 0.9682, 0.645], ["Zr", 0.7253, 0.757, 0.675], ["O", 0.2979, 0.7461, 0.72], ["O", 0.988, 0.4014, 0.8689], ["O", 0.1325, 0.9337, 0.6889], ["O", 0.2847, 0.5217, 0.6874], ["O", 0.2496, 0.7177, 0.5283], ["O", 0.415, 0.2608, 0.7451], ["Zr", 0.0642, 0.4734, 0.6847], ["O", 0.629, 0.6193, 0.9761], ["Zr", 0.584, 0.9613, 0.5991], ["O", 0.4455, 0.0479, 0.8869], ["O", 0.7342, 0.3234, 0.8823], ["O", 0.1657, 0.3071, 0.6968], ["O", 0.571, 0.0872, 0.7165], ["Ti", 0.8626, 0.3995, 0.9069], ["Zr", 0.2216, 0.2834, 0.6347], ["O", 0.1103, 0.6312, 0.6496], ["O", 0.111, 0.1409, 0.9788], ["O", 0.5531, 0.1499, 0.812], ["O", 0.1327, 0.829, 0.779], ["O", 0.3884, 0.9422, 0.6028], ["O", 0.666, 0.6282, 0.6299], ["O", 0.512, 0.2679, 0.5478], ["O", 0.8431, 0.3321, 0.7968], ["O", 0.4699, 0.8353, 0.8689], ["O", 0.7759, 0.9236, 0.706], ["O", 0.9171, 0.7754, 0.6727], ["Ti", 0.5781, 0.0757, 0.9253], ["O", 0.4432, 0.5183, 0.7692], ["Ti", 0.0221, 0.7585, 0.626], ["O", 0.5763, 0.878, 0.6592], ["O", 0.0533, 0.2335, 0.7866], ["O", 0.8259, 0.459, 0.9625], ["Zr", 0.9301, 0.4824, 0.5823], ["O", 0.6211, 0.3638, 0.7994], ["Zr", 0.6922, 0.6882, 0.5658], ["O", 0.7472, 0.5906, 0.7076], ["O", 0.9058, 0.5081, 0.6503], ["O", 0.1229, 0.1305, 0.4891], ["O", 0.389, 0.2996, 0.6613], ["O", 0.9525, 0.4059, 0.73], ["Zr", 0.4348, 0.474, 0.646], ["O", 0.5159, 0.5809, 0.8816], ["O", 0.7838, 0.8078, 0.5229], ["O", 0.211, 0.8117, 0.6219], ["O", 0.1157, 0.0214, 0.8581], ["O", 0.2787, 0.5164, 0.843], ["Zr", 0.6039, 0.5821, 0.7494], ["O", 0.1692, 0.4297, 0.7727], ["O", 0.9823, 0.9925, 0.9259], ["Ti", 0.4747, 0.2854, 0.803], ["Zr", 0.8278, 0.9484, 0.8897], ["Ti", 0.0129, 0.7212, 0.7685], ["O", 0.7143, 0.3048, 0.6958], ["O", 0.4292, 0.7575, 0.9495], ["Ti", 0.2601, 0.6759, 0.6687], ["O", 0.9587, 0.7971, 0.8727], ["O", 0.7305, 0.2234, 0.5189], ["Zr", 0.9511, 0.974, 0.6836], ["Zr", 0.5126, 0.9691, 0.8289], ["O", 0.9326, 0.1462, 0.6868], ["Zr", 0.5425, 0.2337, 0.6868], ["Ti", 0.2411, 0.9192, 0.7459], ["Zr", 0.228, 0.2565, 0.76], ["O", 0.5552, 0.4713, 0.6949], ["O", 0.1941, 0.2571, 0.8995], ["Ti", 0.7987, 0.9302, 0.769], ["O", 0.0854, 0.3922, 0.6215], ["Zr", 0.0541, 0.1536, 0.9039], ["O", 0.3246, 0.4053, 0.5944], ["Zr", 0.5212, 0.9238, 0.7222], ["Zr", 0.6291, 0.4723, 0.8565], ["Zr", 0.7259, 0.4634, 0.6556], ["Zr", 0.3635, 0.663, 0.8728], ["Zr", 0.3115, 0.376, 0.8822], ["O", 0.5555, 0.0098, 0.5328], ["O", 0.7794, 0.5402, 0.5565], ["O", 0.734, 0.0241, 0.9474], ["O", 0.4666, 0.5067, 0.5204], ["O", 0.5625, 0.2142, 0.9533], ["O", 0.0691, 0.75, 0.9566], ["O", 0.9166, 0.1539, 0.859], ["O", 0.677, 0.0546, 0.8697], ["O", 0.8051, 0.3467, 0.6035], ["O", 0.7963, 0.1218, 0.7712], ["O", 0.7946, 0.541, 0.8807], ["Ti", 0.854, 0.9374, 0.5676], ["O", 0.3812, 0.3628, 0.9692], ["O", 0.2448, 0.9714, 0.9451], ["O", 0.8576, 0.8533, 0.9827], ["O", 0.5839, 0.3865, 0.6195], ["O", 0.3529, 0.9693, 0.694], ["O", 0.8491, 0.7689, 0.777], ["O", 0.9478, 0.269, 0.9437], ["O", 0.2762, 0.526, 0.9276], ["O", 0.7315, 0.8076, 0.8759], ["O", 0.6366, 0.9235, 0.7826], ["O", 0.9699, 0.9264, 0.6116], ["Zr", 0.8242, 0.69, 0.8439], ["O", 0.3983, 0.9373, 0.7764], ["O", 0.3821, 0.649, 0.6257], ["Zr", 0.0221, 0.0617, 0.805], ["O", 0.3396, 0.7094, 0.8105], ["Zr", 0.6708, 0.2419, 0.5803], ["O", 0.5769, 0.1361, 0.6273], ["O", 0.9642, 0.9654, 0.75], ["O", 0.6827, 0.5989, 0.8092], ["O", 0.6365, 0.6515, 0.4915], ["O", 0.9508, 0.6778, 0.5861], ["Zr", 0.7369, 0.2049, 0.8277], ["Ti", 0.3922, 0.9021, 0.9194], ["Ti", 0.3998, 0.3698, 0.5423], ["O", 0.2593, 0.8012, 0.8933], ["O", 0.7544, 0.0537, 0.5824], ["O", 0.0361, 0.496, 0.5276], ["O", 0.869, 0.9628, 0.8242], ["O", 0.5883, 0.745, 0.7259], ["O", 0.5331, 0.7785, 0.5675], ["O", 0.3094, 0.2793, 0.8195], ["O", 0.2836, 0.3075, 0.5091], ["Zr", 0.8571, 0.2536, 0.7303], ["O", 0.5029, 0.9707, 0.9599], ["O", 0.8809, 0.374, 0.4816], ["Zr", 0.0003, 0.4162, 0.8022], ["Zr", 0.2863, 0.5823, 0.7729], ["Zr", 0.0974, 0.8606, 0.9053], ["O", 0.2097, 0.1105, 0.6254], ["O", 0.9816, 0.6049, 0.8107], ["O", 0.482, 0.3502, 0.8653]]}, "structure_after_r2scan": {"lattice_angstrom": [[11.361, 0.0, 0.0], [0.0, 11.361, 0.0], [0.0, 0.0, 30.287]], "sites_fractional": [["Ge", 0.0161, 0.0207, 0.4732], ["Ge", 0.2204, 0.2235, 0.4615], ["Ge", 0.9803, 0.4663, 0.4754], ["Ge", 0.2777, 0.7687, 0.4721], ["Ge", 0.4892, 0.9822, 0.482], ["Ge", 0.7705, 0.2602, 0.4649], ["Ge", 0.5327, 0.5366, 0.4703], ["Ge", 0.7432, 0.7443, 0.4677], ["Ge", 0.1174, 0.3735, 0.4208], ["Ge", 0.3813, 0.1162, 0.4274], ["Ge", 0.1273, 0.8757, 0.4278], ["Ge", 0.3833, 0.6328, 0.423], ["Ge", 0.6272, 0.3793, 0.4249], ["Ge", 0.8815, 0.1232, 0.4208], ["Ge", 0.6223, 0.8832, 0.426], ["Ge", 0.8834, 0.6208, 0.4267], ["Ge", 0.9987, 0.2497, 0.3729], ["Ge", 0.2526, 0.9976, 0.3774], ["Ge", 0.0036, 0.7502, 0.378], ["Ge", 0.2521, 0.5017, 0.377], ["Ge", 0.4995, 0.2498, 0.3781], ["Ge", 0.7502, 0.0002, 0.3761], ["Ge", 0.5042, 0.7559, 0.3751], ["Ge", 0.7522, 0.5025, 0.3765], ["Ge", 0.125, 0.125, 0.3282], ["Ge", 0.375, 0.375, 0.3282], ["Ge", 0.125, 0.625, 0.3282], ["Ge", 0.375, 0.875, 0.3282], ["Ge", 0.625, 0.125, 0.3282], ["Ge", 0.875, 0.375, 0.3282], ["Ge", 0.625, 0.625, 0.3282], ["Ge", 0.875, 0.875, 0.3282], ["Ge", 0.0, 0.0, 0.2813], ["Ge", 0.25, 0.25, 0.2813], ["Ge", 0.0, 0.5, 0.2813], ["Ge", 0.25, 0.75, 0.2813], ["Ge", 0.5, 0.0, 0.2813], ["Ge", 0.75, 0.25, 0.2813], ["Ge", 0.5, 0.5, 0.2813], ["Ge", 0.75, 0.75, 0.2813], ["Ge", 0.125, 0.375, 0.2344], ["Ge", 0.375, 0.125, 0.2344], ["Ge", 0.125, 0.875, 0.2344], ["Ge", 0.375, 0.625, 0.2344], ["Ge", 0.625, 0.375, 0.2344], ["Ge", 0.875, 0.125, 0.2344], ["Ge", 0.625, 0.875, 0.2344], ["Ge", 0.875, 0.625, 0.2344], ["Ge", 0.0, 0.25, 0.1876], ["Ge", 0.25, 0.0, 0.1876], ["Ge", 0.0, 0.75, 0.1876], ["Ge", 0.25, 0.5, 0.1876], ["Ge", 0.5, 0.25, 0.1876], ["Ge", 0.75, 0.0, 0.1876], ["Ge", 0.5, 0.75, 0.1876], ["Ge", 0.75, 0.5, 0.1876], ["Ge", 0.125, 0.125, 0.1407], ["Ge", 0.375, 0.375, 0.1407], ["Ge", 0.125, 0.625, 0.1407], ["Ge", 0.375, 0.875, 0.1407], ["Ge", 0.625, 0.125, 0.1407], ["Ge", 0.875, 0.375, 0.1407], ["Ge", 0.625, 0.625, 0.1407], ["Ge", 0.875, 0.875, 0.1407], ["Ge", 0.9979, 0.0043, 0.0947], ["Ge", 0.2465, 0.2542, 0.0902], ["Ge", 0.0042, 0.4978, 0.0913], ["Ge", 0.2511, 0.7483, 0.0908], ["Ge", 0.4963, 0.999, 0.0914], ["Ge", 0.7478, 0.2499, 0.0923], ["Ge", 0.4979, 0.4994, 0.0933], ["Ge", 0.7479, 0.7508, 0.0935], ["Ge", 0.13, 0.3851, 0.0366], ["Ge", 0.3703, 0.1243, 0.0433], ["Ge", 0.1203, 0.8808, 0.0478], ["Ge", 0.3764, 0.6174, 0.0419], ["Ge", 0.6246, 0.3786, 0.0458], ["Ge", 0.871, 0.1224, 0.045], ["Ge", 0.616, 0.8667, 0.0444], ["Ge", 0.8744, 0.6237, 0.0478], ["Ge", 0.0012, 0.2416, 0.9974], ["Ge", 0.2174, 0.0235, 0.9981], ["Ge", 0.9821, 0.7669, 0.0038], ["Ge", 0.2893, 0.4806, 0.983], ["Ge", 0.4862, 0.2656, 0.0002], ["Ge", 0.7681, 0.966, 0.0026], ["Ge", 0.521, 0.7175, 0.9952], ["Ge", 0.737, 0.5189, 0.9998], ["O", 0.0941, 0.592, 0.7214], ["Zr", 0.363, 0.7518, 0.5732], ["O", 0.1917, 0.0443, 0.7644], ["O", 0.955, 0.9669, 0.5228], ["O", 0.7345, 0.8198, 0.6072], ["O", 0.3831, 0.8703, 0.4963], ["Ti", 0.2555, 0.9402, 0.6426], ["Zr", 0.7137, 0.7403, 0.6757], ["O", 0.2847, 0.7228, 0.712], ["O", 0.9835, 0.4025, 0.8642], ["O", 0.1313, 0.9253, 0.6884], ["O", 0.2632, 0.4846, 0.6737], ["O", 0.2503, 0.7071, 0.5245], ["O", 0.4105, 0.2443, 0.7433], ["Zr", 0.0601, 0.4422, 0.6779], ["O", 0.6315, 0.6176, 0.9761], ["Zr", 0.5825, 0.9313, 0.5974], ["O", 0.4438, 0.0399, 0.8863], ["O", 0.737, 0.3064, 0.8757], ["O", 0.1607, 0.2799, 0.6927], ["O", 0.5658, 0.0699, 0.7124], ["Ti", 0.8594, 0.3889, 0.902], ["Zr", 0.2217, 0.253, 0.6309], ["O", 0.0906, 0.6011, 0.6387], ["O", 0.1105, 0.1321, 0.9789], ["O", 0.5666, 0.1447, 0.8107], ["O", 0.1149, 0.7947, 0.7653], ["O", 0.3856, 0.9095, 0.6027], ["O", 0.6461, 0.6199, 0.6291], ["O", 0.5093, 0.2601, 0.5336], ["O", 0.8333, 0.312, 0.7931], ["O", 0.4615, 0.828, 0.8666], ["O", 0.7774, 0.9095, 0.7043], ["O", 0.934, 0.7503, 0.6833], ["Ti", 0.5741, 0.0671, 0.926], ["O", 0.4193, 0.5461, 0.755], ["Ti", 0.0107, 0.7426, 0.6261], ["O", 0.5692, 0.8607, 0.6594], ["O", 0.0561, 0.2192, 0.7843], ["O", 0.8174, 0.4483, 0.9584], ["Zr", 0.9225, 0.403, 0.5784], ["O", 0.5835, 0.3923, 0.7874], ["Zr", 0.7062, 0.6698, 0.5671], ["O", 0.7404, 0.5703, 0.7019], ["O", 0.8975, 0.4565, 0.6439], ["O", 0.1212, 0.129, 0.4906], ["O", 0.3852, 0.2728, 0.6584], ["O", 0.9522, 0.3865, 0.7267], ["Zr", 0.4249, 0.4502, 0.6411], ["O", 0.5132, 0.5712, 0.8741], ["O", 0.778, 0.7992, 0.5217], ["O", 0.1981, 0.7878, 0.6207], ["O", 0.1201, 0.0045, 0.8583], ["O", 0.281, 0.5046, 0.8401], ["Zr", 0.5944, 0.5535, 0.7456], ["O", 0.1681, 0.4141, 0.7708], ["O", 0.9772, 0.9767, 0.9238], ["Ti", 0.4755, 0.2714, 0.7998], ["Zr", 0.8185, 0.9215, 0.8911], ["Ti", 0.9961, 0.7005, 0.7479], ["O", 0.7082, 0.2926, 0.6887], ["O", 0.4342, 0.7512, 0.9487], ["Ti", 0.2408, 0.6454, 0.6628], ["O", 0.9565, 0.7853, 0.868], ["O", 0.7194, 0.1739, 0.5072], ["Zr", 0.9501, 0.9675, 0.6838], ["Zr", 0.5078, 0.9633, 0.8272], ["O", 0.927, 0.1362, 0.685], ["Zr", 0.5438, 0.2119, 0.6789], ["Ti", 0.2347, 0.9017, 0.741], ["Zr", 0.2281, 0.2459, 0.7574], ["O", 0.5462, 0.4531, 0.6883], ["O", 0.1975, 0.2476, 0.898], ["Ti", 0.7951, 0.925, 0.7665], ["O", 0.0775, 0.3499, 0.6144], ["Zr", 0.0641, 0.1385, 0.9052], ["O", 0.3215, 0.3738, 0.5898], ["Zr", 0.5178, 0.9065, 0.7221], ["Zr", 0.6267, 0.4618, 0.8504], ["Zr", 0.7129, 0.4533, 0.6451], ["Zr", 0.3587, 0.6549, 0.8707], ["Zr", 0.3156, 0.3653, 0.8783], ["O", 0.5425, 0.0125, 0.5349], ["O", 0.7701, 0.5066, 0.5736], ["O", 0.7285, 0.0064, 0.9479], ["O", 0.4601, 0.5086, 0.5208], ["O", 0.5636, 0.2059, 0.9547], ["O", 0.0599, 0.7385, 0.9555], ["O", 0.9377, 0.1581, 0.8574], ["O", 0.6734, 0.0357, 0.8719], ["O", 0.7997, 0.2819, 0.5894], ["O", 0.784, 0.1081, 0.7655], ["O", 0.79, 0.5275, 0.8756], ["Ti", 0.858, 0.9081, 0.567], ["O", 0.3826, 0.3555, 0.9711], ["O", 0.2421, 0.9667, 0.9445], ["O", 0.855, 0.8449, 0.9842], ["O", 0.5766, 0.3587, 0.6134], ["O", 0.3477, 0.946, 0.6933], ["O", 0.8466, 0.7683, 0.7751], ["O", 0.9538, 0.2613, 0.9413], ["O", 0.2821, 0.5161, 0.926], ["O", 0.7302, 0.7847, 0.8721], ["O", 0.6331, 0.9151, 0.7817], ["O", 0.965, 0.9127, 0.617], ["Zr", 0.8263, 0.6727, 0.8363], ["O", 0.3966, 0.9237, 0.7754], ["O", 0.3717, 0.6244, 0.6217], ["Zr", 0.0295, 0.0518, 0.805], ["O", 0.3078, 0.7095, 0.8117], ["Zr", 0.6531, 0.1984, 0.5683], ["O", 0.5722, 0.1096, 0.6222], ["O", 0.9605, 0.9638, 0.7512], ["O", 0.684, 0.5904, 0.8038], ["O", 0.6496, 0.6297, 0.4935], ["O", 0.9107, 0.7061, 0.5851], ["Zr", 0.7637, 0.1628, 0.8295], ["Ti", 0.3888, 0.8937, 0.9187], ["Ti", 0.3962, 0.3634, 0.5364], ["O", 0.2572, 0.7884, 0.8968], ["O", 0.7493, 0.0205, 0.5762], ["O", 0.019, 0.4895, 0.5303], ["O", 0.8539, 0.9789, 0.8263], ["O", 0.591, 0.7302, 0.7256], ["O", 0.5382, 0.7602, 0.5651], ["O", 0.3118, 0.2642, 0.8176], ["O", 0.2765, 0.3177, 0.5023], ["Zr", 0.8425, 0.2439, 0.7265], ["O", 0.4952, 0.9659, 0.9606], ["O", 0.8718, 0.3582, 0.4921], ["Zr", 0.9944, 0.3997, 0.7973], ["Zr", 0.2622, 0.5852, 0.7711], ["Zr", 0.0914, 0.846, 0.9035], ["O", 0.2116, 0.0815, 0.6212], ["O", 0.9676, 0.5857, 0.795], ["O", 0.4864, 0.3364, 0.8622]]}, "definitions": "The barrier for holes is the channel's valence edge less the insulator's, and that for electrons is the insulator's conduction edge less the channel's. By our own rule, the glass's valence edge passes over one filled level for every 20 anions, which in oxides usually puts it 0.2 to 0.7 eV under the highest, and with nitrogen can put it further. Its conduction edge passes over up to as many empty levels that are spread over fewer than ten atoms.", "run_times": ["r²SCAN and HSE06 on the channel's crystal in our DFT code (8 atoms): 44 s on 16 vCPUs (Intel Xeon).", "melt, quench and vibrations of the glass with PET-MAD, 6 runs (99 atoms): 1,515 to 1,631 s each on 4 vCPUs (AMD EPYC).", "r²SCAN relaxation of the glass in our DFT code, 6 runs (99 atoms): 95 to 451 s each on 16 vCPUs (AMD EPYC, Intel Xeon).", "levels of the glass in our DFT code, once with HSE06 and twice with dielectric-dependent PBE0, 6 runs (99 atoms): 178 to 382 s each on 16 vCPUs (AMD EPYC, Intel Xeon).", "melt and quench of the insulator on the channel with PET-MAD, 10 runs (224 atoms): 711 to 2,291 s each on 16 vCPUs (AMD EPYC, Intel Xeon).", "r²SCAN relaxation of the stack in our DFT code, 10 runs (224 atoms): 190 to 788 s each on 16 vCPUs (AMD EPYC, Intel Xeon)."]}